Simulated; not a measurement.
{"formula": "YRh4Sn", "space_group": "F-43m", "property": "orbital make-up of the electronic states", "method": {"name": "r²SCAN, with Löwdin's projections of the states", "program": "our DFT code", "known_error": "In our tests on 61 crystals, our DFT code and VASP agreed within 0.05 eV on a centre and 1 point on a share nine times in ten, but another choice of orbitals often changes a share by 10 to 60% of itself, and typically moves a centre by 0.1 eV, or by 0.3 for an early metal's d and 0.7 for a metal's p."}, "notes": ["Our DFT code projects the states on free atoms' orbitals, made orthogonal by Löwdin's method, and our own script averages over energy, so counts and shares are approximate.", "A shell's centre is the mean energy of the middle 80% of its filled states, over all its element's atoms, and its marks are the means around their 10% and 90% points. Its count includes its share of the bonds, so a formally empty shell has one too.", "Energies are from the Fermi level, and states are counted down to −12 eV, or −17 for Y 4d, Sn 5s and Sn 5p. A shell may have gaps between its marks, so its centre is a mean and needn't be a level. Weight in a distant band can pull a mark far out, and the centre too.", "Densities of states are of both spins, and are converged to about 5%, except beside narrow peaks and in dips. Those at the Fermi level are averaged over about 0.1 eV, so beside a steep edge they take in its tail.", "The rest of the states lies in shells that aren't named, such as most elements' outer s, or in no orbital, as between the atoms. Most metals' empty p shells aren't projected on, so their neighbours' counts and shares take in part of that weight.", "The d shell of Y is wide enough to take in part of the neighbours' states, so its weight in the filled states and at the Fermi level can be too high.", "These states are calculated without spin–orbit coupling, which would split Sn 5p."], "structure": {"cell": {"a": 7.417}, "sites": [["Y", "4a", 0, 0, 0], ["Rh", "16e", 0.6239, 0.6239, 0.6239], ["Sn", "4c", 0.25, 0.25, 0.25]], "relaxed_in": "r²SCAN", "starting_structure": "a calculated one from the Alexandria database"}, "values": {"filled_shells": {"Y 4d": {"electrons_per_atom": 2.2, "centre_eV": -2.57, "lower_mark_eV": -5.8, "upper_mark_eV": -0.5}, "Rh 4d": {"electrons_per_atom": 8.3, "centre_eV": -2.46, "lower_mark_eV": -4.6, "upper_mark_eV": -0.5}, "Sn 5s": {"electrons_per_atom": 1.4, "centre_eV": -7.86, "lower_mark_eV": -8.9, "upper_mark_eV": -1.7}, "Sn 5p": {"electrons_per_atom": 2.5, "centre_eV": -3.83, "lower_mark_eV": -5.2, "upper_mark_eV": -1.5}}, "states_at_the_fermi_level_per_eV_per_atom": 0.78, "mean_states_per_eV_per_atom_in_ranges_from_the_fermi_level": {"−1.5 to 0 eV": 1.33, "−0.3 to 0 eV": 1.47, "0 to 0.3 eV": 0.49, "0 to 1.5 eV": 0.54}, "shares_at_the_fermi_level_percent": {"Rh 4d": 83, "Y 4d": 5, "Sn 5s": 3, "Sn 5p": 3, "the rest": 5}, "states_at_the_fermi_level_per_eV_per_atom_of_its_element": {"Y 4d": 0.24, "Rh 4d": 0.97, "Sn 5s": 0.16, "Sn 5p": 0.14}}, "ground_state": {"method": "r²SCAN", "program": "our DFT code", "energy_above_hull_meV_per_atom": 92, "magnetic_order": "none"}, "notes_on_the_results": {"notes": ["Within 1.5 eV of the Fermi level the density of states, per eV and atom and averaged over about 0.1 eV, is highest (2.03) at −0.75 eV. It stays above half of that from −1.18 to −0.53 eV. Within 1.5 eV of the Fermi level it is lowest (0.27) at +1.40 eV."]}, "run_times": {"this_property": ["Our DFT code, r²SCAN single point with density of states (6 atoms, 8×8×8 k-mesh, 15×15×15 k-mesh for the density of states): 27 s on 4 vCPUs (AMD EPYC)."]}}